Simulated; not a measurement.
{"formula": "Ca(VO)2(PO4)2·4H2O", "space_group": "P1", "property": "refractive index and optical absorption", "method": {"name": "r²SCAN+U by independent particles, moved to HSE06's gap, without excitons, local fields, phonons or spin–orbit coupling", "program": "dft", "known_error": "We have no test on magnets, and in our tests on 54 other crystals with direct gaps over 1.2 eV, it missed the refractive index measured below the gap by 3% on average."}, "notes": ["In a magnet one shift for all transitions is crude, and those within an ion's own shell, which colour many such crystals, are missing.", "The onsets share the error of HSE06's gap. In our tests on seven magnetic oxides of Ti or V, HSE06's gap was 0.9 to 2.2 eV wider than the measured one.", "Coordinates of k are in the reciprocal axes of the conventional cell.", "The remaining notes are on the crystal's structure and ground state.", "r²SCAN+U can choose the wrong magnetic order, or give one to a crystal that really has none.", "A U can give moments to a compound with one d electron that really has none, as it does the metal SrVO₃, and VO₂, whose ions really pair."], "caution": "Some of these results are doubtful; see the notes after them.", "values": {"refractive_index_at_long_wavelengths": 1.71, "electronic_permittivity": 2.91, "refractive_index_at_589_nm": 1.73, "refractive_index_at_589_nm_by_polarisation": {"at 29° from a": 1.68, "at 30° from b": 1.68, "nearly perpendicular to the ab plane": 1.82}, "birefringence_at_long_wavelengths": 0.137, "birefringence_at_589_nm": 0.144, "abbe_number": 48, "onset_of_direct_absorption_at_1_per_μm_eV": 3.98, "onset_above_band_gap_eV": 0.22, "onset_of_direct_absorption_at_10_per_μm_eV": 6.55, "direct_absorption_at_589_nm_per_μm": 0, "efficiency_of_an_ideal_solar_cell_0.5_μm_thick_by_direct_absorption_percent": 0.0}, "structure": {"cell": {"a": 6.343, "b": 6.34, "c": 6.6, "alpha": 72.9, "beta": 85.94, "gamma": 89.7}, "sites": [["Ca", "1a", -0.01, -0.0043, -0.0034], ["V", "1a", 0.206, 0.5335, 0.3622], ["V", "1a", 0.6956, 0.9661, 0.5416], ["H", "1a", 0.1087, 0.5596, 0.9425], ["H", "1a", 0.2989, 0.7265, 0.8581], ["H", "1a", 0.3391, 0.2174, 0.0672], ["H", "1a", 0.3481, 0.2858, 0.8155], ["H", "1a", 0.5467, 0.9977, 0.9304], ["H", "1a", 0.6056, 0.7549, 0.0399], ["H", "1a", 0.8198, 0.469, 0.827], ["H", "1a", 0.8355, 0.4012, 0.077], ["P", "1a", 0.1962, 0.0015, 0.4631], ["P", "1a", 0.6968, 0.5018, 0.4464], ["O", "1a", -0.0005, 0.9774, 0.6214], ["O", "1a", 0.1722, 0.8594, 0.3121], ["O", "1a", 0.2017, 0.6625, 0.9832], ["O", "1a", 0.1996, 0.4609, 0.6148], ["O", "1a", 0.2256, 0.2383, 0.3134], ["O", "1a", 0.346, 0.1603, 0.9438], ["O", "1a", 0.3846, 0.9281, 0.5984], ["O", "1a", 0.5178, 0.5759, 0.2946], ["O", "1a", 0.6527, 0.8838, 0.9197], ["O", "1a", 0.6681, 0.2613, 0.5815], ["O", "1a", 0.7057, 0.6364, 0.6066], ["O", "1a", 0.7401, 0.0263, 0.2884], ["O", "1a", 0.8971, 0.3783, 0.9462], ["O", "1a", 0.9004, 0.5401, 0.2961]], "relaxed_in": "r²SCAN+U (U = 1 eV on V)", "starting_structure": "a calculated one from the Materials Project"}, "ground_state": {"method": "r²SCAN+U", "program": "dft", "energy_above_hull_meV_per_atom": 0, "magnetic_order": "ferromagnetic", "kind_of_order_is_decided_in_this_method": false}, "notes_on_the_results": {"notes": ["Every transition is moved up by 1.70 eV, which makes the least direct gap 3.90 eV, as in HSE06. The band gap in HSE06 is 3.76 eV, and without phonons nothing is absorbed between the two.", "The transition across r²SCAN+U's least direct gap, at a point near k = (0.02, −0.22, 0.02), is forbidden or nearly so: its Kane energy 2|p|²/m is under 0.01 eV. No transition at that point up to 3.0 eV higher has a mean Kane energy of 1 eV.", "Some polarisation reaches 1 per μm at 3.91 eV, but from 4.43 to 5.44 eV none does, and only at 5.70 eV do they all. The first polarisation lies at 31° from a and the last at 24° from c, 83° apart. In between, the strongest absorption falls back to 0.00 per μm, at 4.60 eV.", "Up to 11 eV, the mean ε₂, smoothed by 0.1 eV, has peaks of 3.0 at 7.7 eV, 2.5 at 8.8 eV and 2.4 at 10.2 eV.", "A weaker band lies below the main absorption, and the onset at 1 per μm may be either's.", "The remaining notes are on the crystal's structure and ground state.", "The magnetic order is undecided, since the lowest states are too close to rank with confidence."]}, "run_times": {"this_property": ["HSE06 single point with band energies (27 atoms, 36 k-points, bands at 8 k-points, spin-polarised): 79 s on 16 vCPUs (AMD EPYC).", "r²SCAN+U single point with independent-particle optics (27 atoms, 180 k-points, 90-point k-mesh for the optics, 149 bands, k·p interpolation between the k-points, spin-polarised): 90 s on 16 vCPUs (AMD EPYC).", "r²SCAN+U single point with independent-particle optics (27 atoms, 180 k-points, 1 k-point for the optics, 50 empty bands, spin-polarised): 1.9 min on 16 vCPUs (AMD EPYC).", "Together these used 75 vCPU-minutes."]}}